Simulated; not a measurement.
{"formula": "HoPO4", "space_group": "I4_1/amd", "property": "relaxed structure and ground state", "method": {"name": "LAK", "program": "VASP 6.6.1", "in_general": "The crystal is relaxed with density functional theory in VASP, a plane-wave PAW code, using LAK, a meta-GGA functional, with spin. DFT starts from a learned potential's guess (PET-MAD or PET-OMat) where that lies near the starting structure, and from the starting structure too where the guess goes far. A few collinear magnetic orders are tried wherever a moment survives, and the relaxation keeps the starting symmetry unless such an order lowers it. All this is at 0 K, for perfectly ordered crystals, without zero-point energy, spin–orbit coupling, a Hubbard U or long-range dispersion forces. VASP gives the energies, forces and stresses, and our own optimiser moves the atoms and the cell, with the stress corrected for the finite cutoff.", "caveats": ["Holding 4f in the core can leave false steps in formation energy against La and Lu, which keep it in the valence. We haven't measured them in LAK. A frozen 4f shell overstates the lanthanides' contraction. In our r²SCAN tests against measured cells, insulators' volumes were typically 2% too large with Pr or Nd and 1 to 2% too small with Dy to Tm, against 0.5% too large with Y, La or Lu.", "Our PAW files hold the 4f electrons of Ho in the core, as those of a trivalent ion, so its 4f moments and levels are left out unless a method treats that shell by name."]}, "notes": ["Ho is calculated as trivalent, with its 4f electrons held in the core, so their moment and levels are left out.", "Holding 4f in the core can leave false steps in formation energy against La and Lu, which keep it in the valence. We haven't measured them in LAK. A frozen 4f shell overstates the lanthanides' contraction. In our r²SCAN tests against measured cells, insulators' volumes were typically 2% too large with Pr or Nd and 1 to 2% too small with Dy to Tm, against 0.5% too large with Y, La or Lu."], "values": {"volume_Å3_per_atom": 11.94, "density_g_per_cm3": 6.03, "formation_energy_eV_per_atom": -3.319, "band_gap_eV": 6.84, "least_direct_gap_eV": 6.85, "magnetic_order_without_4f_moments": "none"}, "structure": {"origin_choice": 2, "cell": {"a": 6.89, "c": 6.036}, "sites": [["Ho", "4a", 0, 0.75, 0.125], ["P", "4b", 0, 0.25, 0.375], ["O", "16h", 0, 0.0754, 0.2158]], "relaxed_in": "LAK", "starting_structure": "a measured one from the Crystallography Open Database", "before_relaxation": {"space_group": "I4_1/amd", "origin_choice": 2, "cell": {"a": 6.877, "c": 6.018}, "sites": [["Ho", "4a", 0, 0.75, 0.125], ["P", "4b", 0, 0.25, 0.375], ["O", "16h", 0, 0.0757, 0.2165]]}}, "measured": ["Measured at an unlisted temperature: a = 6.877 Å and c = 6.018 Å (Ni et al., American Mineralogist 80, 21, 1995; COD 9001657). The relaxed volume is 0.7% larger. In the measured cell, the relaxed fractional coordinates put every atom within 0.01 Å of its measured place."], "notes_on_the_results": {"notes": ["Relaxed HoPO₄: space group I4_1/amd, 12 atoms in the primitive cell, 11.94 Å³ per atom, 6.03 g/cm³", "Neighbours: Ho has 8 O (4 at 2.31 and 4 at 2.38 Å) [distorted HoO₈ triangular dodecahedron]. P has 4 O at 1.54 Å. O has 1 P at 1.54 Å and 2 Ho at 2.31 and 2.38 Å. The shortest Ho–Ho distance is 3.76 Å.", "Formation energy: −3.319 eV per atom, from hcp Ho (space group P6_3/mmc, with weak ferromagnetic 5d moments in LAK), black P (space group Cmce; measured enthalpies usually start from red P or else from white P, which lies higher) and O₂ molecules.", "Magnetism: no moments survive from a start with parallel spins. Ho's 4f moment is left out, since its 4f electrons are held in the core.", "Band gap (LAK): 6.84 eV, indirect, from Γ to a point near k = (0.33, 0.33, 0). The least direct gap is 6.85 eV, at Γ. Here k is in the reciprocal axes of the conventional cell."]}, "run_times": {"this_calculation": ["VASP, LAK single point, 2 runs (12 atoms): 2.4 min (144 k-points) and 2.5 min (32 k-points, spin-polarised, light settings) on 4 vCPUs (AMD EPYC).", "The learned potential PET-OMat, finite-difference Hessian to precondition DFT's relaxation (12 atoms): 9 s on 4 vCPUs (AMD EPYC).", "VASP, LAK relaxation (12 atoms, 32 k-points, 4 steps): 5.4 min on 4 vCPUs (AMD EPYC).", "VASP, LAK single point with band energies (12 atoms, 4×4×4 k-mesh, bands at 94 k-points): 10 min on 4 vCPUs (AMD EPYC).", "Together these used 82 vCPU-minutes."]}}